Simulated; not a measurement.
{"film": "Mo3Si", "face": "Mo₃Si(110)", "precursor": "Mo(C6H6)2", "co_reactants": ["SiH2Cl2"], "abbreviations": {"C6H6": "benzene, C6H6"}, "about": "A calculated cycle of thermal atomic layer deposition (ALD), in growth on one face of the film itself, so it says nothing of nucleation on another material. Its values are calculated, and use a measurement only where they say so. The precursor and the process may never have been tried, and volatility wasn't calculated. * marks an adsorbed species, (g) a gas and (s) a solid. Formulas show which atoms are joined, and no multiple bonds.", "caveat": "In rev-vdW-DF2's tests of this slab with Cl, CO and an adatom, a finer k-mesh than the energies' moved an energy of adsorption by up to 0.008 eV (0.5%), a wider cell (where the site was the same) by 0.005 eV (0.3%), and more held layers by 0.05 eV (3.1%), where the percentages are of those energies' mean size.", "series": ["Thermal ALD on Mo₃Si(110) with SiH2Cl2, in which the metal's precursor changes", "Thermal ALD on Mo₃Si(110) from Mo(C6H6)2, in which the co-reactant changes", "Thermal ALD from Mo(C6H6)2 and SiH2Cl2, in which the film or its face changes"], "conditions": "Mo(C6H6)2 at 10 Pa for 2 s, then SiH2Cl2 at 100 Pa for 10 s, each followed by 5 s in vacuum.", "method": {"slab": "The slab was cut from the crystal at rev-vdW-DF2's lattice (a = 4.891 Å), and is 6.7 Å thick, with its lowest 44% of atoms held and Si outermost. In rev-vdW-DF2 it had the lowest surface energy of 15 endings of 5 low-index faces that aren't polar, each in its smallest cell, at chemical potentials midway between those of the film's equilibria with its two neighbouring solids.", "dft": "Plane-wave PAW DFT in our DFT code. Each adsorbed fragment and each step was calculated alone on a slab about 11 to 14 Å wide. Learned potentials proposed poses and paths, and rev-vdW-DF2 gave the structures and the adsorbates' harmonic vibrations. r²SCAN+rVV10, optB88-vdW and RPBE are single points on those. optB88-vdW is close kin to rev-vdW-DF2, so their agreement shows little. RPBE has no dispersion, and can leave a molecule unbound on those structures, which acts as a false barrier to its landing, so its kinetics means little for bulky precursors.", "network": "The steps were listed by rule: the loss of each ligand, the scissions of small fragments, chosen transfers of H and of ligands, and the ways to volatile products. A step outside that list may be faster. A metal complex or silane that any of our cycles doses is taken only in the pose in which it lands, even where a step makes it on the face. Some have a form that is lower by 0.2 to about 2 eV, so such a step can be far too slow. A larger ligand breaks down only by the one or two routes that a rough search with the learned potential PET-MAD found easiest, and takes H in one order. That choice matters: for one Ru precursor, adding other cycles' carbon fragments cut the growth 7 to 600 times, and the precursor's own deposition thousands of times.", "rates": "Harmonic transition-state theory, on the adsorbates' own modes less a saddle's lowest, with those under 50 cm⁻¹ raised to that, and ideal gases with their full entropy. There's no tunnelling, and equivalent paths count once. Diffusion and a molecule's landing in its adsorbed state are assumed to have no barrier. An atom joins or leaves a solid, with no barrier, as a bare adatom. On a flat face a lone one usually lies well above the solid, so the last ligand may leave more easily at a real step or island. A metal atom can also do so with one of the face's O, as at a kink, and in a further run with one halogen. Either can give etching, which may or may not be real. Where DFT's layers of a compound film's own elements, or of Al or Zn, gather into islands, atoms also pass straight between those and the solids, which can speed etching as well as growth, though a step's values are a lone adatom's. Other atoms first have to leave theirs.", "simulation": "Our own mean-field rate equations, with 15 sites a nm² and nothing fitted to measurements, ran from the clean face for up to 100 cycles. Residues can go on building up for thousands, so even a growth that isn't marked as still changing may later fall, or stop. By-products never return, one with a metal, Si or B but no C or H leaves no faster than its vapour pressure in that functional allows (where it isn't also a reactant, and the calculated solids and 100 Pa of O2 can make it up; RPBE's is often many powers of ten above the others', and can give false etching), and the face keeps its structure. In a cycle, residues stay on top and block the face, and a solid that their chemical potentials favour is only noted. The precursor was also run by itself, on the steps that all its cycles on this face share, and once more with its metal's carbides, nitrides, oxides and phosphides free to grow and one atomic layer of the film within reach. Any carbon of its own can also become graphite, with no barrier, in a third such run, and in no other. In those three its own O, and its N except on a nitride, are crowded as its other fragments are. No other solid has a surface of its own, so the model can miss the growth of an oxide that ends a real window. The cycles ended sooner only where they repeated exactly, or were very slow to integrate. Any others are marked as still changing if their deposit varied by over 5% plus 0.005 atoms a nm² in the last 30, unless they swing. A swing's mean can depend on the time steps. The metal and each calculated compound of the film's two elements can grow, with no barrier to nucleation or to mixing, though a bare metal atom reaches a compound only through its pure solid, and one atomic layer of the earlier film can react in each cycle, or in the whole of a reactant's run by itself. Many windows rest on that depth. Si or B that nothing takes up stays adsorbed, so its dose limits itself by assumption. Bare foreign adatoms that are under 1e-20 a site name no solid, unless the face also holds islands of them, or bare carbon chains.", "crowding": "A fragment's binding weakens as in DFT's layers of it, or of one with the same two or more atoms other than H, and steeply beyond the densest, which a small cell can make too sharp for a large ligand. Any other, and NH3, is raised by the layer's spreading pressure times its van der Waals footprint, and if it's volatile by at most its binding. Any attraction in DFT's layers is left out, unless single atoms gather into islands. A gas with a calculated vapour pressure counts as volatile above 1e-4 Pa, a sharp switch that can itself start or stop the growth. Only this cycle's own layers lend their curves, so another cycle on this face may crowd the same fragment differently. A molecule that may lie on top of the layer takes almost no room, so one that evaporates slowly can pile up past a layer. A metal complex's saddle is raised as its reactants are, and any other by the mean of its two sides. There are no hydrogen bonds between unlike species, so NH3 and H2O are hindered too much. In 5678 of our rev-vdW-DF2 calculations of a fragment or a saddle in a layer of another, made after this rule was chosen, the mean rise was 0.52 eV, and 0.80 eV by this rule, whose mean error was 0.50 eV (77% of the rises' mean size). 40% of those layers were of O, CO, Cl or F, and 75% on pure metals. A full layer can jam, since a step's products need their whole size in it, which can give a false lack of growth. Growth can be very sensitive to those sizes: making one residue 7% smaller cut one cycle's a hundredfold, and giving fragments that differ only in H their own sizes, in place of one, moved some onsets by over 200 K, in several functionals alike. The model also assumes that H crowds only H, that bare metal atoms crowd only each other, that a co-reactant's own O, N, halogen, Si, B, Al or Zn species crowd only each other (but for O beside a halide or oxide precursor), and that all the rest crowd each other. In DFT's layers those groups do crowd each other. The assumption stands in for a real layer's defects and for reactions on top of it, so the groups' amounts can add up to more than a real face holds. One further run has a single group. Where a layer was calculated in two cells, and its lone fragment binds more strongly in the wider one than in the narrower, that gain is left out, as is any smaller repulsion."}, "checks_against_measurements": ["This model missed our pass mark against published processes (70% of each outcome right, and temperatures within 50 K, better than guessing their median and 75% in order). So did an earlier version, whose cases guided its changes. It ran at its own doses, on flat faces, and is fitted to no case, but wasn't built blind to any. Growth counted, self-limited or not, at any temperature that the paper tried, unless one foreign solid stayed favoured. The figures are rev-vdW-DF2's. Its new cases are too few for a pass. Of 6 processes that grew the metal, it grew it in 3, but all of those are just old cases with one more dose. In 6 that grew an oxide or a nitride, it grew no metal, but nothing else either. For 7 precursors, its temperatures of decomposition were a mean 219 K from the published ones (42% of the absolute temperature; +162 K with its sign), or 120 K (23%; +40 K) if their carbon can become graphite, against 85 K for guessing their median. Many of the published ones are only upper bounds, and one is disputed. On the old cases, which are no test of the changes, it grew the metal in 19 of the 24 that did (RPBE in 4, and rev-vdW-DF2 in 2 if every adsorbate crowds every other), and wrongly in 3 of the 11 that didn't. It was off by 78 K (16%; +58 K) in 18 lowest reported temperatures of growth, against 47 K for guessing, and by 267 K (50%; +255 K) in 8 of decomposition, or 126 K (24%; +37 K) with graphite, against 86 K. Temperatures outside 50 to 650 °C count as those ends, and without graphite 9 of the 15 precursors didn't decompose below 650 °C. Most of the processes that grew the metal burn the ligands of Ru, Rh or Ir, and none confirms the model's growth from a chloride, or of a silicide or an aluminide.", "Against the tabulated enthalpies of 26 whole reactions of 12 precursors (halides, carbonyls and RuO₄), for each molecule of precursor, the mean absolute error was 1.57 eV (47% of the mean size) in rev-vdW-DF2, 1.59 (47%) in r²SCAN+rVV10, 1.94 (57%) in optB88-vdW and 1.76 (52%) in RPBE. Every one was too far uphill in every method, so the methods' spread doesn't show this error. VASP repeated three of them in all but RPBE, and was a further 0.05 to 0.36 eV uphill (2% to 13% of the error). In rev-vdW-DF2, 93 differences between them of over 0.3 eV (5.1 on average) were 15% off, and 95% had the right sign. So rev-vdW-DF2 missed our pass mark (0.5 eV and 15%). For 3 that burn two precursors' ligands, the mean absolute error was 5.53 eV (8.9% of the mean size) in rev-vdW-DF2, 4.46 (7.1%) in r²SCAN+rVV10, 5.67 (9.1%) in optB88-vdW and 4.88 (7.8%) in RPBE. So rev-vdW-DF2 missed our pass mark (the same).", "Against 15 barriers of small molecules on Ru, Rh, Ir and NiAl, derived from measurements (three are those of functionals that match molecular beams, one of them RPBE), the mean absolute error was 0.41 eV (46% of the mean size) in rev-vdW-DF2, 0.50 (55%) in r²SCAN+rVV10, 0.35 (39%) in optB88-vdW and 0.16 (18%) in RPBE. On average rev-vdW-DF2 put the 7 from the gas 0.56 eV (77%) too low, the 5 splittings on the surface 0.29 eV (31%) too low and the 3 recombinations 0.28 eV (22%) too high. In rev-vdW-DF2, 29 differences between them of over 0.2 eV (0.87 on average) were 58% off, and 86% had the right sign. So rev-vdW-DF2 missed our pass mark (0.2 eV and 25%, with differences under 50% off and 85% right in sign). RPBE met it. Trends between faces are barely tested. No measured case had a halogen, a precursor or a large ligand, or was on Mo or a silicide.", "Against 9 binding energies of H, O and small molecules on Ru, Rh and Ir, derived from measurements, the mean absolute error was 0.33 eV (29% of the mean size) in rev-vdW-DF2, 0.49 (43%) in r²SCAN+rVV10, 0.33 (29%) in optB88-vdW and 0.29 (25%) in RPBE. In rev-vdW-DF2, all of them were too strong. RPBE's error is mostly that of NH₃ and two alkanes, which it binds too weakly or not at all. In rev-vdW-DF2, 7 differences between them of over 0.2 eV (0.61 on average) were 25% off, and 100% had the right sign. So rev-vdW-DF2 missed our pass mark (0.2 eV and 25%, with differences under 50% off and 85% right in sign). Trends between faces are barely tested. No measured case had a halogen, a precursor or a large ligand, or was on Mo or a compound."], "this_network": {"fragments": 70, "steps": {"with a saddle": 82, "with no saddle on their lowest proposed path": 2, "with an estimated top": 2, "dropped, since a fragment of theirs falls apart by itself": 1}, "layers": 13}, "how_steps_are_given": "Each functional's list is the reaction energy and the barrier (electronic, in eV), and log10 of the rate constant per second at 200, 300 and 400 °C. All are for the bare face, and count from reactants that lie apart, so crowding changes them. A rate is the constant times each reactant's coverage, and a landing's is for one site at its dose's pressure. The bonds and the prefactor are rev-vdW-DF2's, and the prefactor goes with the electronic barrier at 300 °C. The lists of fastest steps rank only scissions, chosen transfers and desorption, and not additions or most other reverse steps, which may be faster.", "cycle": {"simulation": "rev-vdW-DF2's at 400 °C", "outcome": "no growth of Mo3Si, with solid C favoured", "route": "A closed route for one unit of film, which doesn't run at any useful rate. It's pieced together from the commonest steps in any of that simulation's cycles, with a preference for taking up a co-reactant and for ordinary by-products.", "net": {"reaction": "3 Mo(C6H6)2(g) + 6 SiH2Cl2(g) → Mo3Si(s) + 6 C6H6(g) + SiCl4(g) + 4 SiCl2(g) + 6 H2(g)", "electronic energy, and free energy at 200, 300 and 400 °C with each gas at 1 bar, in eV": {"rev-vdW-DF2": [-0.27, -5.89, -6.97, -8.05], "r²SCAN+rVV10": [1.09, -4.53, -5.61, -6.7], "optB88-vdW": [-0.31, -5.93, -7.01, -8.1], "RPBE": [-1.27, -6.89, -7.97, -9.06]}, "agreement": "The functionals agree on the sign at 300 °C, where they differ by up to 2.36 eV, or 34% of its mean size.", "by_other_methods": {"about": "Enthalpy at 298 K, partly from measurement. The gases and the solid's free atoms are in each method, in Gaussians, with rev-vdW-DF2's vibrations. The atoms condense by their elements' measured enthalpies of sublimation (CRC Handbook, 2000), and a compound forms from its elements in rev-vdW-DF2. It has no spin–orbit coupling, whose lowering of a heavy atom would put deposition further downhill. No rate or simulation uses it. Against the tabulated enthalpies of 12 reductions of gaseous halides and oxides by H₂, the mean absolute error was 0.46 eV (20% of the mean size) in ωB97M-V, 0.55 (23%) in ωB97M(2) and 0.35 (15%) in CCSD(T). So ωB97M-V missed our pass mark (0.5 eV and 15%). On the 26 reactions by which the slabs' methods were checked, the mean absolute error was 0.72 eV (21% of the mean size) in ωB97M-V, 0.85 (25%) in ωB97M(2) and 0.32 (9.4%) in CCSD(T). On the 3 that burn ligands, the mean absolute error was 1.68 eV (2.7% of the mean size) in ωB97M-V, 1.68 (2.7%) in ωB97M(2) and 0.32 (2.1%) in CCSD(T) (on the 1 that gave a value). No scored case had Rh or Ir.", "enthalpy_at_25_°C_eV": {"CCSD(T)": -0.25, "ωB97M-V": -2.07, "ωB97M(2)": 0.86}}}, "doses": [{"dose": "Mo(C6H6)2", "sum": "3 Mo(C6H6)2(g) + Si* → Mo3Si(s) + 6 cyclo[CCCHCHCHCH]* + 6 H2(g)", "steps": [{"step": "Mo(C6H6)2(g) → Mo(C6H6)2*", "times": "3", "rev-vdW-DF2": [-0.96, 0.0, 3.7, 3.7, 3.6], "r²SCAN+rVV10": [-1.09, 0.0, 3.7, 3.7, 3.6], "optB88-vdW": [-1.08, 0.0, 3.7, 3.7, 3.6], "RPBE": [-0.01, 0.0, -0.4, -0.1, 0.1]}, {"step": "Mo(C6H6)2* → Mo(cyclo[CCHCHCHCHCH])(C6H6)* + H*", "times": "3", "rev-vdW-DF2": [-1.42, 0.62, 6.7, 7.7, 8.4], "r²SCAN+rVV10": [-1.4, 0.68, 6.1, 7.2, 7.9], "optB88-vdW": [-1.35, 0.7, 5.9, 7.0, 7.8], "RPBE": [-0.58, 1.02, 2.5, 4.2, 5.4], "bonds_at_the_saddle": "C–H 1.49 Å", "log10_prefactor": 13.2}, {"step": "Mo(cyclo[CCHCHCHCHCH])(C6H6)* → Mo(C6H6)* + cyclo[CCHCHCHCHCH]*", "times": "3", "rev-vdW-DF2": [-0.59, 0.44, 8.1, 8.9, 9.5], "r²SCAN+rVV10": [-0.62, 0.37, 8.8, 9.5, 10.0], "optB88-vdW": [-0.45, 0.43, 8.2, 8.9, 9.5], "RPBE": [-0.43, 0.3, 9.5, 10.1, 10.5], "bonds_at_the_saddle": "Mo–C 3.04 Å", "log10_prefactor": 12.7}, {"step": "Mo(C6H6)* → Mo(cyclo[CCHCHCHCHCH])* + H*", "times": "3", "rev-vdW-DF2": [0.54, 1.67, -3.7, -0.9, 1.1], "r²SCAN+rVV10": [0.52, 1.75, -4.6, -1.6, 0.5], "optB88-vdW": [0.63, 1.75, -4.6, -1.6, 0.5], "RPBE": [0.8, 1.85, -5.6, -2.5, -0.2], "bonds_at_the_saddle": "C–H 1.77 Å", "log10_prefactor": 13.8}, {"step": "Mo(cyclo[CCHCHCHCHCH])* → Mo* + cyclo[CCHCHCHCHCH]*", "times": "3", "note": "Its lowest proposed path had no saddle. Any further barrier is the height of a pose on that path over the lowest one.", "rev-vdW-DF2": [1.49, 1.56, -2.1, 0.9, 3.1], "r²SCAN+rVV10": [1.64, 1.7, -3.5, -0.2, 2.1], "optB88-vdW": [1.39, 1.39, -0.6, 2.0, 3.9], "RPBE": [1.49, 1.49, -1.6, 1.2, 3.2], "log10_prefactor": 14.7}, {"step": "cyclo[CCHCHCHCHCH]* → cyclo[CCCHCHCHCH]* + H*", "times": "6", "rev-vdW-DF2": [0.37, 0.78, 6.4, 7.7, 8.5], "r²SCAN+rVV10": [0.4, 0.85, 5.7, 7.1, 8.0], "optB88-vdW": [0.41, 0.81, 6.1, 7.4, 8.3], "RPBE": [0.28, 0.66, 7.7, 8.8, 9.5], "bonds_at_the_saddle": "C–H 1.62 Å", "log10_prefactor": 14.5}, {"step": "2 H* → H2*", "times": "6", "rev-vdW-DF2": [-0.2, 0.04, 13.0, 13.1, 13.1], "r²SCAN+rVV10": [-0.16, 0.1, 13.0, 13.1, 13.1], "optB88-vdW": [-0.27, 0.0, 13.0, 13.1, 13.1], "RPBE": [-0.3, 0.0, 13.0, 13.1, 13.1], "bonds_at_the_saddle": "H–H 1.39 Å", "log10_prefactor": 13.4}, {"step": "H2* → H2(g)", "times": "6", "rev-vdW-DF2": [0.38, 0.38, 11.6, 12.2, 12.5], "r²SCAN+rVV10": [0.45, 0.45, 10.9, 11.5, 12.0], "optB88-vdW": [0.32, 0.32, 12.2, 12.6, 12.9], "RPBE": [0.16, 0.16, 13.0, 13.1, 13.1], "log10_prefactor": 15.5}, {"step": "Mo* → Mo(s)", "times": "3", "reaction_energy_eV": {"rev-vdW-DF2": -1.19, "r²SCAN+rVV10": -1.27, "optB88-vdW": -1.19, "RPBE": -1.09}}, {"step": "3 Mo(s) + Si* → Mo3Si(s)", "reaction_energy_eV": {"rev-vdW-DF2": -0.87, "r²SCAN+rVV10": -1.03, "optB88-vdW": -0.8, "RPBE": -0.95}}]}, {"dose": "SiH2Cl2", "sum": "6 cyclo[CCCHCHCHCH]* + 6 SiH2Cl2(g) → 6 C6H6(g) + SiCl4(g) + 4 SiCl2(g) + Si*", "steps": [{"step": "SiH2Cl2(g) → SiH2Cl2*", "times": "6", "rev-vdW-DF2": [-1.57, 0.0, 4.9, 4.9, 4.8], "r²SCAN+rVV10": [-1.67, 0.0, 4.9, 4.9, 4.8], "optB88-vdW": [-1.44, 0.0, 4.9, 4.9, 4.8], "RPBE": [-0.77, 0.0, 4.9, 4.9, 4.8]}, {"step": "SiH2Cl2* → SiHCl2* + H*", "times": "6", "rev-vdW-DF2": [0.22, 0.22, 10.9, 11.4, 11.7], "r²SCAN+rVV10": [0.29, 0.29, 10.2, 10.7, 11.2], "optB88-vdW": [0.22, 0.22, 10.9, 11.3, 11.7], "RPBE": [0.24, 0.24, 10.7, 11.2, 11.6], "bonds_at_the_saddle": "Si–H 2.28 Å", "log10_prefactor": 13.3}, {"step": "SiHCl2* → SiHCl* + Cl*", "rev-vdW-DF2": [-0.02, 0.18, 10.6, 10.9, 11.2], "r²SCAN+rVV10": [-0.05, 0.18, 10.6, 10.9, 11.2], "optB88-vdW": [0.02, 0.21, 10.3, 10.7, 10.9], "RPBE": [0.07, 0.21, 10.3, 10.6, 10.9], "bonds_at_the_saddle": "Si–Cl 2.57 Å", "log10_prefactor": 12.5}, {"step": "SiHCl2* → SiCl2* + H*", "times": "5", "rev-vdW-DF2": [0.18, 0.4, 9.1, 9.8, 10.3], "r²SCAN+rVV10": [0.17, 0.36, 9.6, 10.2, 10.7], "optB88-vdW": [0.24, 0.45, 8.6, 9.4, 9.9], "RPBE": [0.36, 0.54, 7.7, 8.7, 9.3], "bonds_at_the_saddle": "Si–H 1.99 Å", "log10_prefactor": 13.4}, {"step": "SiCl2* → SiCl2(g)", "times": "4", "rev-vdW-DF2": [2.38, 2.38, -7.2, -3.0, -0.1], "r²SCAN+rVV10": [2.67, 2.67, -10.4, -5.6, -2.3], "optB88-vdW": [2.33, 2.33, -6.7, -2.6, 0.3], "RPBE": [1.65, 1.65, 0.5, 3.3, 5.3], "log10_prefactor": 17.9}, {"step": "SiHCl* → SiCl* + H*", "rev-vdW-DF2": [0.21, 0.21, 10.8, 11.3, 11.6], "r²SCAN+rVV10": [0.2, 0.2, 11.0, 11.4, 11.7], "optB88-vdW": [0.26, 0.26, 10.3, 10.8, 11.2], "RPBE": [0.26, 0.26, 10.3, 10.8, 11.2], "bonds_at_the_saddle": "Si–H 2.40 Å", "log10_prefactor": 13.1}, {"step": "cyclo[CCCHCHCHCH]* + H* → cyclo[CCHCHCHCHCH]*", "times": "6", "rev-vdW-DF2": [-0.37, 0.4, 9.1, 9.9, 10.4], "r²SCAN+rVV10": [-0.4, 0.45, 8.7, 9.5, 10.1], "optB88-vdW": [-0.41, 0.4, 9.2, 9.9, 10.4], "RPBE": [-0.28, 0.38, 9.4, 10.1, 10.6], "bonds_at_the_saddle": "C–H 1.62 Å", "log10_prefactor": 13.4}, {"step": "cyclo[CCHCHCHCHCH]* + H* → C6H6*", "times": "6", "rev-vdW-DF2": [-0.2, 0.81, 5.2, 6.7, 7.8], "r²SCAN+rVV10": [-0.2, 0.91, 4.2, 5.9, 7.1], "optB88-vdW": [-0.38, 0.71, 6.2, 7.6, 8.5], "RPBE": [-0.76, 0.3, 10.6, 11.2, 11.6], "bonds_at_the_saddle": "C–H 1.73 Å", "log10_prefactor": 13.8}, {"step": "C6H6* → C6H6(g)", "times": "6", "rev-vdW-DF2": [0.53, 0.53, 10.2, 11.0, 11.5], "r²SCAN+rVV10": [0.58, 0.58, 9.6, 10.5, 11.1], "optB88-vdW": [0.62, 0.62, 9.2, 10.2, 10.8], "RPBE": [-0.25, 0.0, 13.0, 13.1, 13.1], "log10_prefactor": 15.6}, {"step": "SiCl* → Cl* + Si*", "rev-vdW-DF2": [-0.14, 0.24, 10.0, 10.4, 10.7], "r²SCAN+rVV10": [-0.07, 0.36, 8.7, 9.3, 9.8], "optB88-vdW": [-0.07, 0.27, 9.6, 10.1, 10.5], "RPBE": [0.12, 0.39, 8.4, 9.1, 9.6], "bonds_at_the_saddle": "Si–Cl 2.30 Å", "log10_prefactor": 12.5}, {"step": "SiCl2* + Cl* → SiCl3*", "rev-vdW-DF2": [-0.09, 0.25, 10.3, 10.8, 11.1], "r²SCAN+rVV10": [-0.09, 0.33, 9.4, 10.0, 10.5], "optB88-vdW": [-0.14, 0.22, 10.6, 11.0, 11.3], "RPBE": [-0.15, 0.29, 9.8, 10.4, 10.8], "bonds_at_the_saddle": "Si–Cl 3.01 Å", "log10_prefactor": 12.9}, {"step": "SiCl3* + Cl* → SiCl4*", "note": "Its top is the highest of several saddles.", "rev-vdW-DF2": [1.21, 1.47, -3.3, -0.5, 1.4], "r²SCAN+rVV10": [1.04, 1.39, -2.5, 0.1, 2.0], "optB88-vdW": [1.14, 1.47, -3.3, -0.5, 1.4], "RPBE": [0.78, 1.41, -2.6, 0.0, 1.9], "bonds_at_the_saddle": "Si–Cl 2.14 Å", "log10_prefactor": 12.4}, {"step": "SiCl4* → SiCl4(g)", "rev-vdW-DF2": [0.43, 0.43, 11.7, 12.3, 12.7], "r²SCAN+rVV10": [0.47, 0.47, 11.3, 11.9, 12.4], "optB88-vdW": [0.54, 0.54, 10.6, 11.3, 11.9], "RPBE": [-0.3, 0.0, 13.0, 13.1, 13.1], "log10_prefactor": 16.1}]}]}, "competing_reactions": {"fastest_steps_of_each_reactant_and_ligand": {"Mo(C6H6)2*": [{"step": "Mo(C6H6)2* → Mo(C6H6)2(g)", "rev-vdW-DF2": [0.96, 0.96, 7.0, 8.5, 9.6], "r²SCAN+rVV10": [1.09, 1.09, 5.6, 7.4, 8.6], "optB88-vdW": [1.08, 1.08, 5.7, 7.5, 8.7], "RPBE": [0.01, 0.01, 13.0, 13.1, 13.1], "log10_prefactor": 17.0}, {"step": "Mo(C6H6)2* → Mo(cyclo[CCHCHCHCHCH])(C6H6)* + H*", "values": "as above"}, {"step": "Mo(C6H6)2* → Mo(C6H6)* + C6H6*", "note": "Its top isn't a converged saddle, but is held where a learned potential's was.", "rev-vdW-DF2": [-2.21, -9.8, -5.6, -2.7], "r²SCAN+rVV10": [-2.22, 2.35, -10.8, -6.5, -3.5], "optB88-vdW": [-2.18, 2.22, -9.4, -5.3, -2.5], "RPBE": [-1.77, 2.04, -7.5, -3.8, -1.2], "log10_prefactor": 14.2}], "SiH2Cl2*": [{"step": "SiH2Cl2* → SiHCl2* + H*", "values": "as above"}, {"step": "SiH2Cl2* → SiH2Cl* + Cl*", "rev-vdW-DF2": [0.11, 0.31, 9.3, 9.9, 10.3], "r²SCAN+rVV10": [0.23, 0.32, 9.3, 9.8, 10.3], "optB88-vdW": [0.04, 0.33, 9.1, 9.7, 10.1], "RPBE": [0.17, 0.35, 9.0, 9.6, 10.0], "bonds_at_the_saddle": "Si–Cl 2.72 Å", "log10_prefactor": 12.6}, {"step": "SiH2Cl2* → SiH2Cl2(g)", "rev-vdW-DF2": [1.57, 1.57, 0.8, 3.6, 5.5], "r²SCAN+rVV10": [1.67, 1.67, -0.3, 2.7, 4.8], "optB88-vdW": [1.44, 1.44, 2.1, 4.7, 6.5], "RPBE": [0.77, 0.77, 9.3, 10.6, 11.5], "log10_prefactor": 17.3}], "C6H6*": [{"step": "C6H6* → C6H6(g)", "values": "as above"}, {"step": "C6H6* → cyclo[CCHCHCHCHCH]* + H*", "rev-vdW-DF2": [0.2, 1.01, 3.0, 4.6, 5.7], "r²SCAN+rVV10": [0.2, 1.11, 1.9, 3.7, 5.0], "optB88-vdW": [0.38, 1.09, 2.1, 3.8, 5.1], "RPBE": [0.76, 1.06, 2.4, 4.1, 5.3], "bonds_at_the_saddle": "C–H 1.73 Å", "log10_prefactor": 13.5}]}, "the_precursor_alone": {"about": "One dose and purge of the precursor on the clean face at 400 °C, in rev-vdW-DF2's simulation.", "gases_given_off_less_taken_up_per_nm2": {"H2(g)": 5.5, "Mo(C6H6)2(g)": -1.5, "C2H2(g)": 0.055}, "left_on_each_nm2": {"C2*": 3.8, "cyclo[CCCHCHCHCH]*": 1.7}, "one_of_its_routes": "Mo(C6H6)2(g) → Mo(s) + 2 cyclo[CCCHCHCHCH]* + 2 H2(g)", "steps": [{"step": "Mo(C6H6)2(g) → Mo(C6H6)2*", "values": "as above"}, {"step": "Mo(C6H6)2* → Mo(cyclo[CCHCHCHCHCH])(C6H6)* + H*", "values": "as above"}, {"step": "Mo(cyclo[CCHCHCHCHCH])(C6H6)* → Mo(C6H6)* + cyclo[CCHCHCHCHCH]*", "values": "as above"}, {"step": "Mo(C6H6)* → Mo(cyclo[CCHCHCHCHCH])* + H*", "values": "as above"}, {"step": "Mo(cyclo[CCHCHCHCHCH])* → Mo* + cyclo[CCHCHCHCHCH]*", "values": "as above"}, {"step": "cyclo[CCHCHCHCHCH]* → cyclo[CCCHCHCHCH]* + H*", "times": "2", "values": "as above"}, {"step": "2 H* → H2*", "times": "2", "values": "as above"}, {"step": "H2* → H2(g)", "times": "2", "values": "as above"}, {"step": "Mo* → Mo(s)", "values": "as above"}]}, "by_thermodynamics": {"about": "Each reactant's most favourable overall reaction by itself or with the film, whatever its rate, among the calculated solids and this network's gases, by rev-vdW-DF2's free energy at 300 °C.", "Mo(C6H6)2": {"reaction": "69/4 Mo3Si(s) + Mo(C6H6)2(g) → 23/4 Mo5Si3(s) + 12 Mo2C(s) + 6 H2(g)", "electronic energy, and free energy at 200, 300 and 400 °C with each gas at 1 bar, in eV": {"rev-vdW-DF2": [-4.71, -9.29, -9.92, -10.58], "r²SCAN+rVV10": [-2.77, -7.35, -7.99, -8.64], "optB88-vdW": [-4.64, -9.22, -9.86, -10.52], "RPBE": [-1.45, -6.02, -6.66, -7.32]}, "agreement": "The functionals agree on the sign at 300 °C, where they differ by up to 3.26 eV, or 38% of its mean size."}, "SiH2Cl2": {"reaction": "5/8 Mo3Si(s) + SiH2Cl2(g) → 3/8 Mo5Si3(s) + 1/2 SiCl4(g) + H2(g)", "electronic energy, and free energy at 200, 300 and 400 °C with each gas at 1 bar, in eV": {"rev-vdW-DF2": [-0.46, -0.65, -0.68, -0.71], "r²SCAN+rVV10": [-0.47, -0.66, -0.69, -0.73], "optB88-vdW": [-0.36, -0.55, -0.58, -0.62], "RPBE": [-0.33, -0.52, -0.55, -0.58]}, "agreement": "The functionals agree on the sign at 300 °C, where they differ by up to 0.14 eV, or 22% of its mean size."}}, "decomposition_in_the_gas": {"method": "Single points in Gaussian bases in our DFT code, on PBE0-D3(BJ) structures, for the single steps that a search with the learned potential OrbMol-v2 found likeliest. Saddles have transition-state theory's rates, and bonds that break without one a ceiling, from rejoining at every collision. The rates are for 10 Pa of the vapour in 100 Pa of N2, and are forward ones alone, so less is lost where the products rejoin. Surfaces, chains and routes of several steps aren't counted, and can be far faster. Against 5 measured rates of silanes' and aluminium alkyls' eliminations at high pressure, the rates were off by a mean factor of 18.1 in ωB97M-V, 19.8 in PBE0-D3(BJ) and 86.0 in r²SCAN-D4. As free-energy barriers, in ωB97M-V, 8 differences between them of over 0.2 eV (0.68 on average) were 29% off, and 100% had the right sign. So ωB97M-V missed our pass mark (tenfold, with differences under 50% off and 85% right in sign). No transition metal's rate was checked, nor the slowing at low pressure. These rates aren't in the simulation.", "Mo(C6H6)2": {"fastest_at_400_°C": "Mo(C6H6)2 → Mo(C6H6) + C6H6", "doubts": ["Some of these results are doubtful; see the notes after them."], "log10 of a ceiling on the calculated channels' forward rate per second at 200, 300 and 400 °C": {"ωB97M-V": [-17.1, -10.8, -6.5], "PBE0-D3(BJ)": [-18.5, -12.0, -7.5], "r²SCAN-D4": [-19.0, -12.4, -7.8], "ωB97M(2)": [-22.4, -15.2, -10.2], "CCSD(T)": [-21.3, -14.3, -9.4]}, "notes_on_the_results": {"doubts": ["ωB97M-V's energy of Mo(C6H6)2 → Mo(C6H6) + C6H6 is 38 kJ/mol below CCSD(T)'s 370 (both electronic), so the main value is unsure."]}}, "SiH2Cl2": {"fastest_at_400_°C": "SiH2Cl2 → SiHCl + HCl", "log10 of the calculated channels' forward rate per second at 200, 300 and 400 °C": {"ωB97M-V": [-18.9, -13.3, -9.4], "PBE0-D3(BJ)": [-17.4, -12.1, -8.4], "r²SCAN-D4": [-18.2, -12.7, -8.9], "ωB97M(2)": [-19.7, -14.0, -10.0], "CCSD(T)": [-19.3, -13.6, -9.7]}}}}, "simulated_growth": {"about": "Simulated every 25 °C. Growth is the metal's atoms a nm² in the last cycle, and counts from 0.15. It's unlimited, as in chemical vapour deposition, if it's over 30 or if a dose of the precursor by itself still deposits over a quarter as much after 200 to 1,900 s of it, on the shared steps, which lack any traps or routes that this cycle's add. That deposit may then still be changing, by tenfold or more. What one reactant deposits otherwise is named at about that share, and etching is a net loss of the metal. Such rates assume an endless supply of gas. Self-limited growth needn't be saturated, since the cycle may clear the residues that stop a reactant by itself. A window is where growth is self-limited, the metal's share of the deposit is within 9 at.% of the film's, the precursor doesn't go on depositing with its residues, and no foreign solid is named. One is named only if it's favoured at the end of every dose (in unlimited growth, of the precursor's), among the elements and the incomplete set of compounds, nearly all binary, that were calculated. The face also has to hold over one atom a nm² of each of its foreign elements, even if only in whole ligands, so a solid may be favoured within a window too. Of several, the one that gains most for each of its atoms is named, though another may be more stable. All four functionals put every checked deposition from a halide, a carbonyl or RuO4 too far uphill, by about half of its enthalpy's mean size, so a lack of growth, or etching, may be false even where they agree.", "doubt": "The precursor's carbon has no sink in the model's main runs, so any that stays shuts the face, and limits the growth by assumption. A lack of deposition by the precursor alone, or a window's upper end, is therefore no sign that it's stable. In the other limit, if its carbon can also become graphite with no barrier, which may be too easy, the precursor alone first goes on depositing at 300 °C in rev-vdW-DF2. Only bare C atoms and chains become graphite, so any other fragments can jam the face, and delay that by over 100 K. ", "rev-vdW-DF2": {"outcomes": {"50 °C": "no growth of Mo3Si", "75 to 375 °C": "no growth of Mo3Si, with solid SiC favoured", "400 to 500 °C": "no growth of Mo3Si, with solid C favoured", "525 to 650 °C": "no growth of Mo3Si, with solid SiC favoured"}, "°C": [100, 150, 200, 250, 300, 350, 400], "Mo in a cycle": [0, 0, 0, 0, 0, 0, 0], "Si in a cycle": [0, 0, 0.0097, 0, 0.0079, 0, 0.0064], "Mo from the precursor alone, with no sink for its carbon": [0, 0, 0, 0.017, 0, 0, 0], "Mo from the precursor alone, if its residues can form solids, and its carbon graphite, with no barrier": [0, 0, 0, 0.017, 0.43, 2.1, 16], "still_changing_in_the_last_cycle": "225 °C", "C left in broken ligands by its first dose": [9.3, 9.3, 9.3, 9.8, 15, 19, 18], "at_400_°C_where_the_cycles_give_no_growth": {"left_on_each_nm2": {"Si*": 14, "C2*": 6.8, "C*": 0.059}, "most_limiting_step": "C2H2* → C2H2(g), in the dose and purge of SiH2Cl2. Its barrier on the bare face is 2.30 eV. Made ten times faster both ways, it raises the growth a few cycles later from 0.0032 to 0.0099, the most of 23 tried that pile up no residue. Over the last 20 of 200 more cycles the mean growth is 0.016 with that haste, and 0.0027 without."}}, "r²SCAN+rVV10": {"outcomes": {"50 to 100 °C": "no growth of Mo3Si", "125 to 650 °C": "no growth of Mo3Si, with solid SiC favoured"}, "°C": [100, 150, 200, 250, 300, 350, 400], "Mo in a cycle": [0, 0, 0, 0, 0, 0, 0], "Si in a cycle": [0, 0, 0, 0.007, 0, 0, 0], "Mo from the precursor alone, with no sink for its carbon": [0, 0, 0, 0.0099, 0, 0, 0], "Mo from the precursor alone, if its residues can form solids, and its carbon graphite, with no barrier": [0, 0, 0, 0.0099, 0, 0.73, 2.7], "still_changing_in_the_last_cycle": "250 °C", "C left in broken ligands by its first dose": [9.3, 9.3, 9.3, 9.4, 11, 18, 18], "at_400_°C_where_the_cycles_give_no_growth": {"left_on_each_nm2": {"Si*": 13, "C2*": 7.3, "CHCHC*": 0.063}, "most_limiting_step": "Mo(C6H6)2* → Mo(cyclo[CCHCHCHCHCH])(C6H6)* + H*, in the dose and purge of Mo(C6H6)2. Its barrier on the bare face is 0.68 eV. Made ten times faster both ways, it raises the growth a few cycles later from 0.00091 to 0.0034, the most of 29 tried that pile up no residue. Over the last 20 of 200 more cycles the mean growth is 0.0035 with that haste, and 0.00073 without."}}, "optB88-vdW": {"outcomes": {"50 to 75 °C": "no growth of Mo3Si", "100 to 250 °C": "no growth of Mo3Si, with solid SiC favoured", "275 to 425 °C": "self-limited growth, off the film's composition, with solid SiC favoured", "450 °C": "no growth of Mo3Si, with solid SiC favoured", "475 to 650 °C": "self-limited growth, off the film's composition, with solid SiC favoured"}, "°C": [100, 150, 200, 250, 300, 350, 400], "Mo in a cycle": [0, 0, 0, 0.06, 0.55, 0.9, 0.64], "Si in a cycle": [0, 0, 0, 0.12, 1.1, 1.8, 1.3], "Mo from the precursor alone, with no sink for its carbon": [0, 0, 0, 0.0097, 0, 0, 0], "Mo from the precursor alone, if its residues can form solids, and its carbon graphite, with no barrier": [0, 0, 0, 0.0097, 0.069, 1.3, 4.4], "C left in broken ligands by its first dose": [9.3, 9.3, 9.3, 9.4, 11, 18, 18], "at_250_°C_where_the_cycles_give_no_growth": {"left_on_each_nm2": {"Si*": 11, "Mo(C6H6)*": 2.4, "CHCHC*": 0.43, "cyclo[CCCHCHCHCH]*": 0.12}, "most_limiting_step": "Mo(C6H6)* → Mo(cyclo[CCHCHCHCHCH])* + H*, in the dose and purge of SiH2Cl2. Its barrier on the bare face is 1.75 eV. Made ten times faster both ways, it raises the growth a few cycles later from 0.059 to 0.36, the most of 26 tried that pile up no residue. Over the last 20 of 200 more cycles the mean growth is 0.24 with that haste, and 0.056 without."}}, "RPBE": {"outcomes": {"50 to 650 °C": "no growth of Mo3Si"}, "°C": [100, 150, 200, 250, 300, 350, 400], "Mo in a cycle": [0, 0, 0, 0, 0, 0, 0], "Si in a cycle": [0, 0, 0, 0, 0, 0, 0], "Mo from the precursor alone, with no sink for its carbon": [0, 0, 0, 0, 0, 0, 0], "Mo from the precursor alone, if its residues can form solids, and its carbon graphite, with no barrier": [0, 0, 0, 0, 0, 0, 0], "C left in broken ligands by its first dose": [0, 0, 0, 0, 0, 0, 0], "at_400_°C_where_the_cycles_give_no_growth": {"left_on_each_nm2": {"Si*": 7.8}, "most_limiting_step": "Mo(C6H6)2* → Mo(cyclo[CCHCHCHCHCH])(C6H6)* + H*, in the dose and purge of Mo(C6H6)2. Its barrier on the bare face is 1.02 eV. Made ten times faster both ways, it raises the growth a few cycles later from 6e-07 to 6e-06, the most of 32 tried that pile up no residue. Over the last 20 of 200 more cycles the mean growth is 6e-06 with that haste, and 6e-07 without."}}, "rev-vdW-DF2, if every adsorbate crowds every other": {"50 to 100 °C": "no growth of Mo3Si", "125 to 200 °C": "no growth of Mo3Si, with solid SiC favoured", "225 to 650 °C": "no growth of Mo3Si"}, "rev-vdW-DF2, if a metal atom can join or leave the film with one halogen, as at a kink": {"50 °C": "no growth of Mo3Si", "75 to 375 °C": "no growth of Mo3Si, with solid SiC favoured", "400 to 500 °C": "no growth of Mo3Si, with solid C favoured", "525 to 650 °C": "no growth of Mo3Si, with solid SiC favoured"}}, "one_simulated_cycle": {"about": "Cycle 100 of rev-vdW-DF2's simulation at 400 °C, on each nm². Only the largest amounts are given.", "doses": [{"dose": "Mo(C6H6)2", "gases_given_off_less_taken_up": {"H2(g)": 0.019}, "left_after_its_purge": {"Si*": 14, "C2*": 6.8, "C*": 0.059}, "change_in_solids": {}}, {"dose": "SiH2Cl2", "gases_given_off_less_taken_up": {"SiH2Cl2(g)": -200, "SiCl2(g)": 200, "H2(g)": 200, "C2H2(g)": 0.018, "HCl(g)": 0.018}, "left_after_its_purge": {"Si*": 14, "C2*": 6.8, "C*": 0.059}, "change_in_solids": {}}]}, "simulated_window_up_to_400_°C": {"rev-vdW-DF2": "none", "r²SCAN+rVV10": "none", "optB88-vdW": "none", "RPBE": "none", "agreement": "No functional has one.", "rev-vdW-DF2, if every adsorbate crowds every other": "none", "rev-vdW-DF2, if a metal atom can join or leave the film with one halogen, as at a kink": "none", "self-limited growth, without the window's other conditions": {"rev-vdW-DF2": "none", "r²SCAN+rVV10": "none", "optB88-vdW": "275 to 400 °C", "RPBE": "none"}}}